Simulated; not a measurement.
{"property": "XPS core-level shifts at a defect", "host": "monoclinic ZrO₂", "formula": "ZrO2", "space_group": "P2_1/c", "defect": "As on a site of Zr", "symbol": "As_Zr(-1)", "charge": -1, "series": ["Core-level shifts of As in monoclinic ZrO₂", "Core-level shifts of the host's atoms around a guest on a site of Zr in monoclinic ZrO₂"], "method": "Every value is calculated by DFT, and not measured, in the plane-wave PAW program VASP 6.6.1. The cell has 144 sites, on a lattice from r²SCAN in our DFT code, with one mean-value k-point, a cutoff of 410 eV and the PAW files As_GW, O and Zr_sv. The start is the lowest state of this charge in an earlier search of many sites, shapes and spins, in r²SCAN and HSE06. Its relaxation is in the meta-GGA r²SCAN, as a closed shell. That state's bonds, charges and core levels are used to choose at most three atoms, within 5.5 Å of the defect. On that structure, r²SCAN, the screened hybrid HSE06 and the GGA PBEsol give each one's binding energy as the difference of two total energies (ΔSCF), without and with a whole core hole. Its electron leaves the cell, the valence electrons relax, and the atoms and the other core electrons are held. The hole has no spin, and there is no spin–orbit coupling. Such an energy holds a constant of the PAW file, so only its shift is given, from a reference in the same supercell. Our own code aligns each cell with the perfect one by its far atoms' core levels, and takes out the potential of a charged defect's images, as Kumagai and Oba's point charges (Phys. Rev. B 89, 195205) in the crystal's calculated static permittivity. Bader charges are from critic2, with the smooth valence density summed in the whole density's basins, so they can differ from all-electron ones. The warm-ups start from neutral atoms' density, which in a charged cell draws a harmless warning from VASP's mixer (BRMIX).", "definitions": "A positive shift is to a higher binding energy. It's that between two peaks of one sample, with one Fermi level, in the limit of few defects. A defect that moves the Fermi level also moves all the peaks together, which isn't counted. A charged defect's own potential is counted, with no screening by free carriers or by a nearby defect of the other sign. The initial-state part is from the Kohn–Sham core level in the ground state, and the screening part is the rest, which is negative where the electrons screen the hole better than at the reference. The final state is the one that an SCF with a closed shell reached, and there are no satellites, widths or intensities. Few atoms lie beside a dilute defect, so a shift doesn't show that its peak could be seen. A small v is a vacancy.", "lab_check": "This method missed its lab check, whose mark was a mean miss of 25%. On 36 shifts of a host's atom with one or two known bonds changed, r²SCAN's mean miss was 0.63 eV, or 56% of the measured shifts' mean size (59% in HSE06 and 52% in PBEsol). Of the 34 that were measured at 0.3 eV or more, it gave 33 the right sign and 1 almost no shift, but it gave the smaller shift of Si–H in silicon the wrong sign. All are lines of O, C, Si, Ge or As, so no metal's line was checked, and none was measured at a lone defect in a bulk crystal. They are of the same bond at a surface, at an interface or in a film, where its strain, screening and charge differ. Our shift was too large in 13 of the 14 where our defect was charged (mostly O–H), and too small in 15 of the 22 where it was neutral. On 6 shifts between two forms of a guest, mostly in heavily doped or implanted samples, r²SCAN's mean miss was 2.55 eV (89%), with every sign right. Most of that miss is from two shifts in SiO₂ between forms of opposite charge, which it made about 2.5 times too large.", "known_error": "In our tests in r²SCAN, a cell about twice as large moved 35 shifts at 16 charged defects by a mean 0.02 eV (1.5% of their mean size) and at most 0.08, and 12 shifts at 6 neutral ones by a mean 0.04 eV (6%) and at most 0.15, at a deep defect in silicon. A cutoff of 600 eV with harder PAW files for the light elements moved 20 shifts by a mean 0.01 eV (0.7%). Like atoms' core levels in the perfect cells differ by up to 0.04 eV, and mostly by under 0.01, so a shift of under 0.1 eV means little. Searching 47 defects again, with three times the random moves, found a state that was over 0.1 eV lower at 5 of their 154 stable charges (3%), all in oxides.", "notes": ["This PAW file for As freezes the shallow 3d shell that holds the hole, which can put its shifts off, above all beside O or F. "], "lines": [{"line": "As 3d", "atom": "As1", "which": "the defect's own As", "neighbours_in_r²SCAN": "3 O at 1.82 to 1.86 Å", "Bader_charge_in_r²SCAN_e": 1.81, "against": "the line of As_Zr(+1) in the same crystal", "shift_eV": {"r²SCAN": -1.68, "HSE06": -1.66, "PBEsol": -1.53}, "agreement_between_methods": "The three methods agree on the sign. They span 0.15 eV, or 9% of their mean size.", "parts_in_r²SCAN_eV": {"initial_state": -2.28, "screening": 0.6}, "alignment_and_images_included_in_r²SCAN_eV": -0.29, "reference_sites_in_r²SCAN": [{"neighbours": "6 O at 1.81 to 2.07 Å", "Bader_charge_e": 2.67}]}, {"line": "O 1s", "atom": "O4", "which": "the O whose bonds the defect changes most, or one of several such, which is on or near a site of its own, 1.9 Å from the nearest part of the defect", "neighbours_in_r²SCAN": "1 As at 1.86 Å and 2 Zr at 2.13 to 2.14 Å", "Bader_charge_in_r²SCAN_e": -1.28, "against": "the line of O on the same kind of site in the perfect crystal", "shift_eV": {"r²SCAN": 0.47, "HSE06": 0.46, "PBEsol": 0.41}, "shift_from_the_mean_line_of_all_its_sites_eV": {"r²SCAN": 0.24, "HSE06": 0.21, "PBEsol": 0.18}, "agreement_between_methods": "The three methods agree on the sign. They span 0.06 eV, or 13% of their mean size.", "parts_in_r²SCAN_eV": {"initial_state": 0.49, "screening": -0.02}, "alignment_and_images_included_in_r²SCAN_eV": -0.2, "reference_sites_in_r²SCAN": [{"share": 0.5, "neighbours": "4 Zr at 2.15 to 2.27 Å", "Bader_charge_e": -1.36, "shift_from_the_mean_eV": 0.22}, {"is_this_atom's": true, "share": 0.5, "neighbours": "3 Zr at 2.05 to 2.16 Å", "Bader_charge_e": -1.3, "shift_from_the_mean_eV": -0.22}]}, {"line": "O 1s", "atom": "O7", "which": "of the O at and around the defect, the one with the largest initial-state shift, which is on or near a site of its own, 2.6 Å from the nearest part of the defect", "neighbours_in_r²SCAN": "3 Zr at 2.09 to 2.15 Å and 1 As at 2.64 Å", "Bader_charge_in_r²SCAN_e": -1.3, "against": "the line of O on the same kind of site in the perfect crystal", "shift_eV": {"r²SCAN": -0.79, "HSE06": -0.83, "PBEsol": -0.72}, "shift_from_the_mean_line_of_all_its_sites_eV": {"r²SCAN": -0.56, "HSE06": -0.58, "PBEsol": -0.5}, "agreement_between_methods": "The three methods agree on the sign. They span 0.11 eV, or 14% of their mean size.", "parts_in_r²SCAN_eV": {"initial_state": -0.67, "screening": -0.12}, "alignment_and_images_included_in_r²SCAN_eV": -0.2, "reference_sites_in_r²SCAN": [{"is_this_atom's": true, "share": 0.5, "neighbours": "4 Zr at 2.15 to 2.27 Å", "Bader_charge_e": -1.36, "shift_from_the_mean_eV": 0.22}, {"share": 0.5, "neighbours": "3 Zr at 2.05 to 2.16 Å", "Bader_charge_e": -1.3, "shift_from_the_mean_eV": -0.22}]}], "structure_in_r²SCAN": {"shape": "One As lies 0.40 Å from a 7-fold site of Zr, with 3 O at 1.82 to 1.86 Å.", "largest_force_eV_per_Å": 0.03, "triplet_above_the_closed_shell_at_this_structure_and_k_point_eV": 3.68, "nearest_and_most_shifted_atoms": {"columns": "atom, x, y and z (Å from the defect's middle), Bader charge (e), and initial-state shift (eV; As 3d, O 1s and Zr 3d) from its own site in the perfect crystal, or for one of the defect's own atoms from its reference", "rows": ["As1 0.000 0.000 0.000 +1.81 -2.28", "O2 0.850 -1.382 -0.833 -1.28 +0.39", "O3 1.475 1.075 0.148 -1.28 +0.48", "O4 0.451 -0.634 1.695 -1.28 +0.49", "O5 -2.078 -1.150 1.011 -1.32 -0.59", "O6 -1.579 1.760 1.162 -1.30 -0.49", "O7 -1.121 1.701 -1.673 -1.30 -0.67", "O8 -1.613 -1.087 -1.903 -1.31 -0.64", "Zr9 2.187 0.539 2.130 +2.64 -0.04", "Zr10 -0.859 -2.099 2.512 +2.66 -0.11", "Zr11 0.021 -2.070 -2.761 +2.66 -0.19", "O12 3.235 -1.047 0.869 -1.36 -0.08", "O13 0.918 1.999 2.784 -1.31 -0.06", "Zr14 -2.575 -2.471 -0.529 +2.66 -0.26", "O15 1.787 2.039 -2.460 -1.30 -0.12", "Zr16 2.577 -2.544 -0.538 +2.65 -0.08", "O17 -3.476 1.949 -2.410 -1.30 -0.34"]}, "references": {"As_Zr(+1)": "One As lies on a 7-fold site of Zr, with 6 O at 1.81 to 2.07 Å."}, "primitive_cell_Å": ["5.1534 0.0000 -0.0098", "0.0000 5.2249 0.0000", "-0.8617 0.0000 5.2606"], "supercell_matrix": [[-1, -2, -1], [1, -2, 1], [-2, 1, 1]], "nearest_image_Å": 12.5}, "run_times": ["r²SCAN relaxation in VASP, with core levels and a triplet's single point, 2 runs (144 atoms): 615 to 979 s each on 16 vCPUs (AMD EPYC).", "r²SCAN relaxation of the perfect cell in VASP, with core levels and Bader charges (144 atoms): 405 s on 16 vCPUs (AMD EPYC).", "r²SCAN single point in VASP, and its Bader charges in critic2, 3 runs (144 atoms): 247 to 349 s each on 16 vCPUs (AMD EPYC).", "r²SCAN single points without a core hole and with each, in VASP, from a semilocal warm-up, 3 runs (144 atoms): 364 to 970 s each on 16 vCPUs (AMD EPYC).", "HSE06 single point without a core hole, in VASP, from a semilocal warm-up, 3 runs (144 atoms): 857 to 1,351 s each on 16 vCPUs (AMD EPYC).", "HSE06 single point with a core hole, in VASP, from a semilocal warm-up, 6 runs (144 atoms): 842 to 1,271 s each on 16 vCPUs (AMD EPYC).", "PBEsol single points without a core hole and with each, in VASP, from a semilocal warm-up, 3 runs (144 atoms): 296 to 523 s each on 16 vCPUs (AMD EPYC).", "PBEsol single point without a core hole, in VASP, from a semilocal warm-up (144 atoms): 140 s on 16 vCPUs (AMD EPYC)."]}